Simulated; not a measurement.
{"formula": "GaAlSe3", "space_group": "Cc", "property": "large polarons", "method": {"name": "r²SCAN+rVV10, by Fröhlich's model and Feynman's solution of it, from the band masses, the Born charges and the vibrations at Γ, with the response to a field in r²SCAN", "program": "dft", "known_error": "In our tests on six simple semiconductors and halides, the electrons' coupling lay within 20% of the value that follows from measurements in five (listed by Devreese, arXiv:cond-mat/0004497) and was half of it in CuCl (whose measured phonon we took from memory), and holes, edges of d or f bands and compounds of Pb, Bi or Po weren't tested."}, "notes": ["Spin–orbit coupling is left out. Where an edge is made of the levels of Se, other than s levels, it can change that carrier's mass severalfold, and the other values change with the mass.", "Masses are in electron masses, at the polar phonons' energy from each band edge, and α is the Fröhlich coupling. The model leaves out short-range forces, which can trap a carrier whatever its α.", "Here k is in the reciprocal vectors of the cell that is given.", "The remaining notes are on the crystal's structure and ground state.", "The gap in r²SCAN+rVV10 is typically 20 to 30% too narrow, by our tests."], "structure": {"cell": {"a": 6.671, "b": 11.716, "c": 6.65, "beta": 108.49}, "sites": [["Ga", "4a", 0, 0.2474, 0], ["Al", "4a", 0.0306, 0.4149, 0.5039], ["Se", "4a", 0.3705, 0.0779, 0.6206], ["Se", "4a", 0.3886, 0.2572, 0.1124], ["Se", "4a", 0.3965, 0.4163, 0.6419]], "relaxed_in": "r²SCAN+rVV10", "starting_structure": "a calculated one, made by putting other elements into a structure from the Materials Project or the Crystallography Open Database and relaxing it with the learned potential PET-OMat"}, "values": {"electron_frohlich_coupling": null, "electron_polaron_binding_meV": null, "electron_polaron_mass_m_e": null, "hole_frohlich_coupling": 1.23, "hole_polaron_binding_meV": 40, "hole_polaron_mass_m_e": null, "mean_longitudinal_polar_phonon_meV": 30}, "ground_state": {"method": "r²SCAN+rVV10", "program": "dft", "energy_above_hull_meV_per_atom": 5, "magnetic_order": "none"}, "notes_on_the_results": {"notes": ["ε∞ is 6.29 and ε₀ is 9.39, and 1/ε∞ − 1/ε₀, as a mean over directions, is 0.0523. The longitudinal polar modes that screen most lie between 11 and 52 meV. One mean stands for them only roughly.", "Electrons, at a point near k = (0.35, 1, −0.34): the conductivity mass is 0.32, and α uses ⟨√m⟩² = 0.33. Summed over the polar modes, α is 0.66, and with a mean phonon of 31 meV the length √(ħ/2mω) is 19.5 Å. The polaron is bound by 20.3 meV, and its mass is 0.36. None of these numbers for the electrons counts as a value, since in r²SCAN+rVV10 another valley at Γ, or a flat stretch of the band, lies within 0.05 eV of their edge, and the model leaves that out.", "Holes, at Γ: the conductivity mass is 0.84, and α uses ⟨√m⟩² = 1.3. Summed over the polar modes, α is 1.23, and with a mean phonon of 32 meV the length √(ħ/2mω) is 9.7 Å. The polaron is bound by 39.6 meV, and its mass is 1.3. With the band's anisotropy, the coupling adds to the polaron's mass, to first order, as α = 2.40 would in a round band. By direction and band, the masses run from about 0.20 to 15 or more, so one mass stands for them only roughly. The band is no ellipsoid, and by a rough estimate its warping could change the polaron's mass by over a fifth. So the polaron's mass counts as no value. Another valley at the zone-boundary point k = (0, 1, 0), 0.05 eV further from the gap, is left out.", "Each band within 0.12 eV of an edge is calculated out to 0.4 Å⁻¹ from it, and interpolated smoothly between the calculated directions. The conductivity mass is from the carriers' mean squared speed in those bands, by Boltzmann's weights. Their kT is set to two fifths of the phonons' energy, so that a parabolic band's current would be carried at that energy.", "For the coupling and the range of masses, a band is taken as a parabola in each direction, which understates α and the polaron's mass where it flattens further out. Where it doesn't reach the phonons' energy, the parabola is fitted where it comes nearest to that, and is rough. In the coupling, a split-off band counts by its Boltzmann factor at 300 K, or is left out if it's over 0.04 eV away and flat in some direction. A polaron's mass is the conductivity mass times the factor that Feynman's whole solution gives for the ellipsoid that best fits its band."]}, "run_times": {"this_property": ["r²SCAN+rVV10 finite-difference Γ-point phonons with their ground state (10 atoms, 4×4×4 k-mesh): 1.7 min on 16 vCPUs (AMD EPYC).", "r²SCAN DFPT permittivity and Born charges with their ground state (10 atoms, 4×4×4 k-mesh, further k-points of its own for the field's response): 48 s on 16 vCPUs (AMD EPYC).", "r²SCAN+rVV10 single point with band energies, 2 runs (10 atoms, 36 k-points): 9 s (bands at 105 k-points) and 13 s (bands at 197 k-points) on 16 vCPUs (AMD EPYC).", "r²SCAN+rVV10 single point with band energies, 6 runs (10 atoms, 36 k-points): from 10 s (bands at 1 k-point) to 14 s (bands at 5 k-points) on 4 vCPUs, summing to 77 s.", "r²SCAN+rVV10 single point with band energies (10 atoms, 36 k-points, bands at 169 k-points): 2.6 min on 4 vCPUs (Intel Xeon).", "Together these used 61 vCPU-minutes."]}}